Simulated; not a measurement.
{"formula": "NiIr5", "space_group": "Cm", "property": "orbital make-up of the electronic states", "method": {"name": "r²SCAN, with Löwdin's projections of the states", "program": "our DFT code", "known_error": "In our tests on 61 crystals, our DFT code and VASP agreed within 0.05 eV on a centre and 1 point on a share nine times in ten, but another choice of orbitals often changes a share by 10 to 60% of itself, and typically moves a centre by 0.1 eV, or by 0.3 for an early metal's d and 0.7 for a metal's p."}, "notes": ["Our DFT code projects the states on free atoms' orbitals, made orthogonal by Löwdin's method, and our own script averages over energy, so counts and shares are approximate.", "A shell's centre is the mean energy of the middle 80% of its filled states, over all its element's atoms, and its marks are the means around their 10% and 90% points. Its count includes its share of the bonds, so a formally empty shell has one too.", "Energies are from the Fermi level, and states are counted down to −12 eV. A shell may have gaps between its marks, so its centre is a mean and needn't be a level. Weight in a distant band can pull a mark far out, and the centre too.", "Densities of states are of both spins, and are converged to about 5%, except beside narrow peaks and in dips. Those at the Fermi level are averaged over about 0.1 eV, so beside a steep edge they take in its tail.", "The rest of the states lies in shells that aren't named, such as most elements' outer s, or in no orbital, as between the atoms. Most metals' empty p shells aren't projected on, so their neighbours' counts and shares take in part of that weight.", "These states are calculated without spin–orbit coupling, which would split Ir 5d.", "The remaining notes are on the crystal's structure and ground state.", "r²SCAN can give a metal moments that are too large, or that the real one lacks, and can choose the wrong order."], "values": {"filled_shells": {"Ni 3d": {"electrons_per_atom": 8.7, "centre_eV": -2.15, "lower_mark_eV": -4.3, "upper_mark_eV": -0.5}, "Ir 5d": {"electrons_per_atom": 7.8, "centre_eV": -4.06, "lower_mark_eV": -7.0, "upper_mark_eV": -0.9}}, "states_at_the_fermi_level_per_eV_per_atom": 1.13, "mean_states_per_eV_per_atom_in_ranges_from_the_fermi_level": {"−1.5 to 0 eV": 1.02, "−0.3 to 0 eV": 1.14, "0 to 0.3 eV": 1.21, "0 to 1.5 eV": 1.02}, "shares_at_the_fermi_level_percent": {"Ir 5d": 77, "Ni 3d": 18, "the rest": 5}, "states_at_the_fermi_level_per_eV_per_atom_of_its_element": {"Ni 3d": 1.23, "Ir 5d": 1.05}}, "structure": {"cell": {"a": 9.843, "b": 2.717, "c": 6.384, "beta": 104.71}, "sites": [["Ni", "2a", 0, 0, 0], ["Ir", "2a", 0.0562, 0, 0.6151], ["Ir", "2a", 0.3341, 0, 0.6731], ["Ir", "2a", 0.3872, 0, 0.275], ["Ir", "2a", 0.6642, 0, 0.3301], ["Ir", "2a", 0.7209, 0, 0.9467]], "relaxed_in": "r²SCAN", "starting_structure": "a calculated one from the Alexandria database"}, "ground_state": {"method": "r²SCAN", "program": "our DFT code", "energy_above_hull_meV_per_atom": 78, "magnetic_order": "antiferromagnetic"}, "notes_on_the_results": {"notes": ["Within 1.5 eV of the Fermi level the density of states, per eV and atom and averaged over about 0.1 eV, is highest (1.51) at +0.55 eV. Within 1.5 eV of the Fermi level it is lowest (0.32) at the upper end of that range.", "The remaining notes are on the crystal's structure and ground state.", "Another structure of this formula, one from Alexandria in space group Pmmn, lies 40 meV per atom below the crystal."]}, "run_times": {"this_property": ["Our DFT code, r²SCAN single point with density of states (12 atoms, 14×14×14 k-mesh, 25×25×25 k-mesh for the density of states, spin-polarised): 17 min on 16 vCPUs (AMD EPYC)."]}}